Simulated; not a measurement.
{"formula": "La4RuSb", "space_group": "P2_1/m", "property": "plasma frequency and Fermi velocity", "method": {"name": "r²SCAN", "program": "The DFT code and BoltzTraP2 26.3.1", "known_error": "In our tests on 28 metals, its plasma frequencies missed the measured ones by 13% in the median and were mostly too high, most of all in the magnets Fe and FeSn, at 1.7 and 2.6 times the measured."}, "notes": ["BoltzTraP2 interpolated the bands from 2954 irreducible k-points. The sums over the Fermi surface are at 300 K, without spin–orbit coupling. The plasma frequency is Drude's, unscreened. All electrons are taken to have one mean free path λ, which isn't calculated. Correlations that make electrons heavier are left out.", "These are the figures of the magnetic order that is given, and can change much with that order."], "caution": "The crystal's structure or ground state is in some doubt; see the notes after the results.", "values": {"plasma_frequency_eV": 2.06, "rms_fermi_velocity_1e5_m_per_s": 2.66, "resistivity_times_mean_free_path_1e-16_ohm_m2": 32.8, "lowest_plasma_frequency_eV": 1.72, "highest_plasma_frequency_eV": 2.4, "resistivity_times_mean_free_path_along_best_axis_1e-16_ohm_m2": 25.0, "resistivity_times_mean_free_path_along_worst_axis_1e-16_ohm_m2": 44.8, "spin_polarisation_of_current_percent": 9}, "structure": {"cell": {"a": 6.474, "b": 6.997, "c": 8.53, "beta": 94.4}, "sites": [["La", "2e", 0.0786, 0.25, 0.0882], ["La", "2e", 0.8382, 0.25, 0.6043], ["La", "4f", 0.4081, 0.502, 0.7874], ["Ru", "2e", 0.683, 0.25, 0.915], ["Sb", "2e", 0.2967, 0.25, 0.4529]], "relaxed_in": "r²SCAN", "starting_structure": "a calculated one from the Alexandria database"}, "ground_state": {"method": "r²SCAN", "program": "dft", "energy_above_hull_meV_per_atom": 83, "magnetic_order": "ferromagnetic", "kind_of_order_is_decided_in_this_method": false}, "notes_on_the_results": {"notes": ["The plasma frequency is 2.40 eV along b, 2.01 at 15° from the normal to the bc plane and 1.72 at 15° from c, with a root mean square of 2.06.", "The resistivity times λ is 25.0 × 10⁻¹⁶ Ω m² along b, 34.1 at 10° from the normal to the bc plane and 44.8 at 10° from c, with a harmonic mean of 32.8.", "The mean plasma frequency is 1.52 eV for the majority spin and 1.39 eV for the minority spin, which add in squares. In these sums the two spins have 0.39 and 0.35 states per eV and atom, with root-mean-square velocities of 2.70 and 2.61 × 10⁵ m/s. With one relaxation time, the current's spin polarisation is 9%, in favour of the majority spin.", "The remaining notes are on the crystal's structure and ground state.", "The magnetic order is undecided, since a rougher run with opposed spins, which are slight within the atomic spheres, ended near or below parallel spins and wasn't followed up. DFT often gives a metal weak moments that the real one lacks, so this one's may not be real."]}, "run_times": {"this_property": ["r²SCAN single point with band energies, 14 runs (12 atoms, 240 k-points, spin-polarised): from 48 s (bands at 63 k-points) to 4.8 min (bands at 567 k-points) on 16 vCPUs, summing to 40 min.", "BoltzTraP2, band interpolation and Boltzmann transport, 5 runs (12 atoms): from 3 s (18 bands, 63 irreducible k-points) to 46 s (19 bands, 2,954 irreducible k-points) on 4 vCPUs (AMD EPYC), summing to 63 s.", "Together these used 11 vCPU-hours."]}}